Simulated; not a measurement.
{"formula": "ScFe12", "space_group": "I4/mmm", "property": "orbital make-up of the electronic states", "method": {"name": "r²SCAN, with Löwdin's projections of the states", "program": "our DFT code", "known_error": "In our tests on 61 crystals, our DFT code and VASP agreed within 0.05 eV on a centre and 1 point on a share nine times in ten, but another choice of orbitals often changes a share by 10 to 60% of itself, and typically moves a centre by 0.1 eV, or by 0.3 for an early metal's d and 0.7 for a metal's p."}, "notes": ["Our DFT code projects the states on free atoms' orbitals, made orthogonal by Löwdin's method, and our own script averages over energy, so counts and shares are approximate.", "A shell's centre is the mean energy of the middle 80% of its filled states, over all its element's atoms, and its marks are the means around their 10% and 90% points. Its count includes its share of the bonds, so a formally empty shell has one too.", "Energies are from the Fermi level, and states are counted down to −12 eV, or −17 for Sc 3d. A shell may have gaps between its marks, so its centre is a mean and needn't be a level. Weight in a distant band can pull a mark far out, and the centre too.", "Densities of states are of both spins, and are converged to about 5%, except beside narrow peaks and in dips. Those at the Fermi level are averaged over about 0.1 eV, so beside a steep edge they take in its tail.", "The rest of the states lies in shells that aren't named, such as most elements' outer s, or in no orbital, as between the atoms. Most metals' empty p shells aren't projected on, so their neighbours' counts and shares take in part of that weight.", "The d shell of Sc is wide enough to take in part of the neighbours' states, so its weight in the filled states and at the Fermi level can be too high.", "The remaining notes are on the crystal's structure and ground state.", "r²SCAN puts the magnetic metals Cr, Fe and Co too low in energy beside many of their compounds, so one that has been made can seem unstable, most of all where that element is among its competing phases.", "r²SCAN can give a metal moments that are too large, or that the real one lacks, and can choose the wrong order."], "values": {"filled_shells": {"Sc 3d": {"electrons_per_atom": 1.9, "centre_eV": -1.84, "lower_mark_eV": -4.3, "upper_mark_eV": -0.4}, "Fe 3d": {"electrons_per_atom": 6.8, "centre_eV": -2.38, "lower_mark_eV": -4.4, "upper_mark_eV": -0.7}}, "states_at_the_fermi_level_per_eV_per_atom": 0.48, "mean_states_per_eV_per_atom_in_ranges_from_the_fermi_level": {"−1.5 to 0 eV": 1.5, "−0.3 to 0 eV": 0.64, "0 to 0.3 eV": 0.5, "0 to 1.5 eV": 0.65}, "shares_at_the_fermi_level_percent": {"Fe 3d": 76, "Sc 3d": 4, "the rest": 20}, "states_at_the_fermi_level_per_eV_per_atom_of_its_element": {"Sc 3d": 0.23, "Fe 3d": 0.39}}, "structure": {"cell": {"a": 8.358, "c": 4.755}, "sites": [["Sc", "2a", 0, 0, 0], ["Fe", "8f", 0.25, 0.25, 0.25], ["Fe", "8i", 0.3572, 0, 0], ["Fe", "8j", 0.2845, 0.5, 0]], "relaxed_in": "r²SCAN", "starting_structure": "a guess, made by putting other elements into another crystal's structure, and relaxing or resizing it with learned potentials"}, "ground_state": {"method": "r²SCAN", "program": "our DFT code", "energy_above_hull_meV_per_atom": 60, "magnetic_order": "ferrimagnetic"}, "notes_on_the_results": {"notes": ["Within 1.5 eV of the Fermi level the density of states, per eV and atom and averaged over about 0.1 eV, is highest (2.27) at −1.25 eV. It stays above half of that from −2.12 to −0.48 eV, which reaches beyond those 1.5 eV. Within 1.5 eV of the Fermi level it is lowest (0.41) at +0.35 eV."]}, "run_times": {"this_property": ["Our DFT code, r²SCAN single point with density of states (13 atoms, 9×9×9 k-mesh, 16×16×16 k-mesh for the density of states, spin-polarised): 4.0 min on 16 vCPUs (Intel Xeon)."]}}